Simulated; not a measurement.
{"formula": "C4H10N2", "space_group": "P2_1/c", "property": "electric field gradients and quadrupole couplings", "method": {"name": "r²SCAN+rVV10", "program": "dft", "known_error": "In our tests on 74 crystals, 83 quadrupole couplings of various elements lay typically 10% from the measured ones, and within 25% four times in five, though small ones can be far off."}, "notes": ["The gradients are for atoms at rest. Vzz is the tensor's principal value of largest size. A coupling is the size of eQVzz/h, for the isotope's tabulated quadrupole moment Q (Stone, IAEA, INDC(NDS)-0833, 2021). A site's number counts its element's sites in the structure's order.", "Our tests had no ²H, and no ¹⁴N in a molecule. Where water or a CH₃, NH₃ or NH₄ group turns, a measured coupling is an average, and can be far smaller.", "The remaining notes are on the crystal's structure and ground state.", "In a crystal of molecules, the gap in r²SCAN+rVV10 was typically 35 to 45% narrower than by G₀W₀ in our tests."], "values": {"sites": {"C1": {"Vzz_1e21_V_per_m2": 1.79, "asymmetry": 0.23}, "C2": {"Vzz_1e21_V_per_m2": 1.78, "asymmetry": 0.24}, "H1": {"Vzz_1e21_V_per_m2": 2.96, "asymmetry": 0.17, "isotope": "2H", "quadrupole_coupling_size_MHz": 0.205, "highest_NQR_line_MHz": 0.162}, "H2": {"Vzz_1e21_V_per_m2": 2.56, "asymmetry": 0.04, "isotope": "2H", "quadrupole_coupling_size_MHz": 0.177, "highest_NQR_line_MHz": 0.135}, "H3": {"Vzz_1e21_V_per_m2": 2.56, "asymmetry": 0.04, "isotope": "2H", "quadrupole_coupling_size_MHz": 0.177, "highest_NQR_line_MHz": 0.135}, "H4": {"Vzz_1e21_V_per_m2": 2.73, "asymmetry": 0.04, "isotope": "2H", "quadrupole_coupling_size_MHz": 0.189, "highest_NQR_line_MHz": 0.144}, "H5": {"Vzz_1e21_V_per_m2": 2.73, "asymmetry": 0.04, "isotope": "2H", "quadrupole_coupling_size_MHz": 0.189, "highest_NQR_line_MHz": 0.144}, "N": {"Vzz_1e21_V_per_m2": -9.65, "asymmetry": 0.31, "Vzz_axis": "at 65° to the line to its nearest atom, an H", "isotope": "14N", "quadrupole_coupling_size_MHz": 4.77, "highest_NQR_line_MHz": 3.94}}}, "structure": {"cell": {"a": 5.944, "b": 5.096, "c": 8.411, "beta": 112.63}, "sites": [["C", "4e", 0.1994, 0.1643, 0.0133], ["C", "4e", 0.2322, 0.5873, 0.6167], ["H", "4e", 0.0291, 0.6941, 0.2198], ["H", "4e", 0.1778, 0.1718, 0.592], ["H", "4e", 0.2724, 0.7486, 0.5438], ["H", "4e", 0.3607, 0.2029, 0.9843], ["H", "4e", 0.387, 0.9314, 0.2401], ["N", "4e", 0.0116, 0.638, 0.6487]], "relaxed_in": "r²SCAN+rVV10", "starting_structure": "a measured one from the Crystallography Open Database"}, "ground_state": {"method": "r²SCAN+rVV10", "program": "dft", "energy_above_hull_meV_per_atom": 122, "magnetic_order": "none"}, "notes_on_the_results": {"notes": ["By Löwdin's projections, N's p orbital along the axis of Vzz holds 1.70 electrons, and the two across it 1.19 each on average. These counts move charge from anions to cations, so they compare only between sites with like neighbours, and to about 0.03 electron. In our tests such counts followed large changes of a gradient, but not always those of about 10%.", "The remaining notes are on the crystal's structure and ground state.", "Its volume ends 8% smaller than in the measured structure from which it began. The calculation leaves out thermal and zero-point expansion."]}, "run_times": {"this_property": ["r²SCAN+rVV10 single point with electric field gradients (32 atoms, 160 k-points): 6 s on 16 vCPUs (AMD EPYC).", "r²SCAN+rVV10 single point (32 atoms, 160 k-points): 9 s on 16 vCPUs (AMD EPYC).", "Together these used 4.0 vCPU-minutes."]}}